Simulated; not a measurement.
{"formula": "Tl2SrUF8", "space_group": "Pmmm", "property": "effective masses", "method": {"name": "r²SCAN+U without spin–orbit coupling or phonons, as the bare bands' conductivity masses, averaged over each edge's carriers at 300 K", "program": "The DFT code and BoltzTraP2 26.3.1"}, "notes": ["A carrier's mass is the harmonic mean over directions.", "The distance to the next band is the least at one k-point, among the states within 0.1 eV of the edge.", "The moments are held in their order, which a real crystal may have lost at 300 K. Another order, even of nearly the same energy, can halve or double a heavy mass.", "Values are capped at 50 mₑ. A heavier mass is only rough, and the interpolation's noise can make it far too light.", "These masses can depend strongly on the U, and with the same U two codes differed by a quarter in one of our tests. Real carriers in such a crystal may hop as small polarons, which are left out.", "In reality an actinide's 5f bands are much changed by spin–orbit coupling and by correlation, which are left out, so the figures for any edge that is made of them are only a rough guide.", "The remaining notes are on the crystal's structure and ground state.", "The ground state's moments on uranium are the spins alone, without the orbital moments that spin–orbit coupling brings. The real moments on uranium, and their order, may be quite different, or they may vanish.", "In our tests on UO₂, CeO₂ and CeF₃, the gap in r²SCAN+U was about 1 to 3 eV too narrow (against the measured gaps in Chen and Kaltsoyannis, J. Phys. Chem. C 126, 11426, 2022; Lukens et al., Chemical Science, 2023; and Itoh et al., Journal of Luminescence, 2009).", "With spin–orbit coupling a gap in r²SCAN+U is usually too narrow, so it needn't be nearer the real one than the gap without.", "r²SCAN+U can choose the wrong magnetic order, or give one to a crystal that really has none."], "caution": "Some of these results are doubtful; see the notes after them.", "structure": {"cell": {"a": 4.049, "b": 6.616, "c": 8.106}, "sites": [["Tl", "2q", 0, 0, 0.2374], ["Sr", "1f", 0.5, 0.5, 0], ["U", "1h", 0.5, 0.5, 0.5], ["F", "2m", 0, 0.2811, 0], ["F", "2n", 0, 0.3139, 0.5], ["F", "4v", 0.5, 0.3004, 0.2782]], "relaxed_in": "r²SCAN+U (U = 1 eV on uranium)", "starting_structure": "a calculated one from the Alexandria database"}, "values": {"electron_mass_mₑ": "over 50", "electron_masses_by_direction_mₑ": {"along c": "over 50", "along b": "over 50", "along a": "over 50"}, "electron_density_of_states_mass_mₑ": 33, "effective_density_of_conduction_states_at_300_K_per_cm3": 4.7e+21, "distance_to_the_next_conduction_band_of_its_spin_eV": 0.0, "hole_mass_mₑ": "over 50", "hole_masses_by_direction_mₑ": {"along b": "over 50", "along c": "over 50", "along a": "over 50"}, "hole_density_of_states_mass_mₑ": 17, "effective_density_of_valence_states_at_300_K_per_cm3": 1.8e+21, "distance_to_the_next_valence_band_of_its_spin_eV": 0.2}, "ground_state": {"method": "r²SCAN+U", "program": "dft", "energy_above_hull_meV_per_atom": 32, "magnetic_order": "antiferromagnetic", "kind_of_order_is_decided_in_this_method": false}, "notes_on_the_results": {"notes": ["Electrons: 170 mₑ along c, 200 along b and 5800 along a, with a harmonic mean of 270. Their density-of-states mass, with all bands and valleys, is 32.7 mₑ. At the edge's own wavevector, the next band of its spin lies 0.02 eV higher. Among the states within 0.1 eV of the edge, that vertical distance falls to zero.", "Holes: 51 mₑ along b, 64 along c and 1400 along a, with a harmonic mean of 84. Their density-of-states mass, with all bands and valleys, is 17.0 mₑ. At the edge's own wavevector, the next band of its spin lies 0.28 eV lower. Among the states within 0.1 eV of the edge, that vertical distance falls to about 0.20 eV.", "The gap of these bands, 1.97 eV, is well under HSE06's, 3.53, so their edges may be other states than the real ones, or have other shapes.", "The magnetic cell is twice as large as the crystal's primitive cell. That folds the bands, so the next band can be the same one, brought from another wavevector.", "The remaining notes are on the crystal's structure and ground state.", "The magnetic order is undecided, since the lowest states are too close to rank with confidence.", "The gap depends on the order: in r²SCAN+U and on the same k-points, another state, with a net moment of 2.0 μB per formula unit, has a gap that is 0.19 eV narrower."], "on_the_method": {"known_error": "We have no test on magnets or on bands as narrow as its electrons' and holes', whose masses depend strongly on the functional and the U, and whose real carriers often hop as small polarons."}}, "run_times": {"this_property": ["r²SCAN+U single point with band energies, 4 runs (24 atoms, 96 k-points, spin-polarised): from 45 s (bands at 30 k-points) to 2.7 min (bands at 320 k-points) on 16 vCPUs (Intel Xeon), summing to 6.6 min.", "BoltzTraP2, band interpolation and Boltzmann transport (24 atoms, 8 bands, 30 irreducible k-points): 6 s on 4 vCPUs (Intel Xeon).", "Together these used 1.8 vCPU-hours."]}}